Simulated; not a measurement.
{"formula": "C8H7Cl2N3S", "space_group": "P-1", "property": "refractive index and optical absorption", "method": {"name": "r²SCAN+rVV10 by independent particles, moved to HSE06's gap, without excitons, local fields, phonons or spin–orbit coupling", "program": "dft", "known_error": "In our tests on three crystals of molecules or rare-gas atoms the refractive index was 6 to 9% too high, partly because their relaxed cells are denser than the measured ones."}, "notes": ["Local fields, which are strong in a molecule or a molecular ion, would lower the index most along its bonds, and can halve the birefringence.", "The onsets rest on HSE06's gap, which is too narrow in such crystals, and leave out excitons, which lower a real edge and so take back much of that error, or reverse it. In our two tests, that gap lay 0.3 and 0.4 eV above the measured edge of absorption.", "Coordinates of k are in the reciprocal axes of the conventional cell.", "The remaining notes are on the crystal's structure and ground state.", "In a crystal of molecules, the gap in r²SCAN+rVV10 was typically 35 to 45% narrower than by G₀W₀ in our tests."], "structure": {"cell": {"a": 7.823, "b": 8.105, "c": 8.277, "alpha": 100.86, "beta": 102.58, "gamma": 94.2}, "sites": [["C", "2i", 0.1031, 0.2412, 0.4085], ["C", "2i", 0.2056, 0.9062, 0.1289], ["C", "2i", 0.2631, 0.8649, 0.9729], ["C", "2i", 0.2838, 0.9868, 0.8764], ["C", "2i", 0.3033, 0.7021, 0.9126], ["C", "2i", 0.3409, 0.9495, 0.7289], ["C", "2i", 0.3609, 0.6607, 0.7644], ["C", "2i", 0.3787, 0.7861, 0.6742], ["H", "2i", 0.0869, 0.4797, 0.3665], ["H", "2i", 0.0974, -0.016, 0.3878], ["H", "2i", 0.1471, 0.332, 0.2096], ["H", "2i", 0.1895, 0.806, 0.1974], ["H", "2i", 0.2527, 0.1134, 0.9195], ["H", "2i", 0.3541, 0.0452, 0.6556], ["H", "2i", 0.3871, 0.5332, 0.7194], ["N", "2i", 0.1232, 0.3638, 0.3259], ["N", "2i", 0.1315, 0.0845, 0.3369], ["N", "2i", 0.1792, 0.0586, 0.1876], ["S", "2i", 0.0536, 0.2729, 0.6002], ["Cl", "2i", 0.2808, 0.5422, 0.023], ["Cl", "2i", 0.4438, 0.7363, 0.4855]], "relaxed_in": "r²SCAN+rVV10", "starting_structure": "a measured one from the Crystallography Open Database"}, "values": {"refractive_index_at_long_wavelengths": 1.92, "electronic_permittivity": 3.79, "refractive_index_at_589_nm": 2.04, "refractive_index_at_589_nm_by_polarisation": {"at 31° from a": 1.57, "at 21° from b": 1.99, "at 36° from c": 2.58}, "birefringence_at_long_wavelengths": 0.758, "birefringence_at_589_nm": 1.011, "abbe_number": 8.3, "onset_of_direct_absorption_at_1_per_μm_eV": 3.3, "onset_above_band_gap_eV": 0.37, "onset_of_direct_absorption_at_10_per_μm_eV": 3.39, "direct_absorption_at_589_nm_per_μm": 0, "efficiency_of_an_ideal_solar_cell_0.5_μm_thick_by_direct_absorption_percent": 2.6}, "ground_state": {"method": "r²SCAN+rVV10", "program": "dft", "energy_above_hull_meV_per_atom": 317, "magnetic_order": "none"}, "notes_on_the_results": {"notes": ["Every transition is moved up by 0.71 eV, which makes the least direct gap 3.04 eV, as in HSE06. The band gap in HSE06 is 2.93 eV, and without phonons nothing is absorbed between the two.", "The transition across r²SCAN+rVV10's least direct gap, at the zone-boundary point k = (0, 0.5, 0), is forbidden or nearly so: its Kane energy 2|p|²/m is under 0.01 eV. The first transition at that point whose mean Kane energy is 1 eV or more lies 0.47 eV higher.", "Some polarisation reaches 1 per μm at 3.23 eV, and at 3.43 eV all of them do, a spread of 0.20 eV. The first polarisation lies at 33° from c and the last at 33° from a, 85° apart.", "Up to 10 eV, the mean ε₂, smoothed by 0.1 eV, has peaks of 13 at 3.5 eV, 1.6 at 4.5 eV, 3.9 at 5.9 eV and 1.4 at 7.2 eV.", "The mean indices, the absorption, its onsets and the efficiency are from n and k averaged over the three principal polarisations, whose permittivities are the eigenvalues of the complex tensor. The electronic permittivity is the mean of those eigenvalues in the static limit, and so needn't be the mean index squared.", "Sunlight (AM1.5G) offers 2.3 mA/cm² above the band gap of 2.93 eV, of which a film 500 nm thick on a mirror, with no reflection at its front, absorbs 1.1 by direct transitions. With only the radiative loss of a perfect absorber with that gap, a film's efficiency would be 2.6%."]}, "run_times": {"this_property": ["HSE06 single point with band energies (42 atoms, 18 k-points, bands at 6 k-points): 22 s on 16 vCPUs (AMD EPYC).", "r²SCAN+rVV10 single point with independent-particle optics (42 atoms, 36 k-points, 187 bands, k·p interpolation between the k-points): 32 s on 16 vCPUs (AMD EPYC).", "r²SCAN+rVV10 single point with independent-particle optics (42 atoms, 36 k-points, 1 k-point for the optics, 57 empty bands): 22 s on 16 vCPUs (AMD EPYC).", "Together these used 20 vCPU-minutes."]}}